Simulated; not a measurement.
{"reaction": "TiEt4 + H2O → TiEt3(OH) + C2H6", "what": "Exchange of Et in tetraethyltitanium with H2O, in the gas", "ligands": {"Et": "ethyl", "OH": "hydroxo"}, "about": "Each species is calculated as one uncharged molecule in vacuum, in its lowest form found, whatever its form in a real solid, liquid or vapour. Molecules are chosen to fill series, and some have never been made.", "series": ["Exchange of Et in MEt4 with H2O, in the gas", "Exchange of X in TiX4 with H2O, in the gas", "Exchange of Et in TiEt4 with a co-reactant, in the gas"], "method": {"program": "The DFT code, in Gaussian basis sets, with all electrons and scalar relativity (X2C).", "structures": "Shapes, conformers and spins were searched with the learned potential OrbMol-v2. The lowest few of each spin were then relaxed in PBE0-D3(BJ), which also gave the harmonic vibrations. That used x2c-TZVPPall on C and H, and the energies' basis on other atoms.", "energies": "Single points on those structures, each with a search for lower electronic states, in x2c-TZVPPall (quadruple zeta from K on) with added diffuse functions, and with no counterpoise correction. Open shells are unrestricted, and so is a singlet where that lowers it. Each species has the spin that is lowest in ωB97M-V, which is the main method. ωB97M(2) is a double hybrid.", "CCSD(T)": "On restricted Hartree–Fock orbitals, in x2c-TZVPPall, plus MP2's change on going to x2c-QZVPPall with added diffuse functions. Hf to Hg instead have cc-pwCVTZ-PP and cc-pwCVQZ-PP, with core potentials. The valence is correlated, with any shells just under it, and the rest is frozen. It isn't extrapolated to a complete basis.", "thermal_terms": "An ideal gas at 1 bar, of rigid rotors with PBE0-D3(BJ)'s unscaled harmonic vibrations. The entropy of modes under about 100 cm⁻¹ is damped by Grimme's formula. Only one conformer counts, so entropies and free energies of floppy molecules are rough. All the methods share these terms, and the spin–orbit shift.", "charges_and_bond_orders": "Intrinsic charges and spin populations come from the DFT code's own form of intrinsic atomic orbitals, and bond orders are Wiberg–Mayer indices in similar orbitals.", "spin_orbit_coupling": "Only degenerate radicals' first-order lowering is counted, from their PBE0 orbitals, or for a free atom from the DFT code's built-in PBE atom."}, "check_against_measurements": "This reaction counts as unchecked, as the check had too few cases like it. On 30 measured exchange enthalpies (nearly all the mean, per ligand, of replacing all of a centre's halides, methyls or hydrides with HF or water), ωB97M-V is off by a mean of 5 kJ/mol (11%), and passes the marks that were set beforehand.", "check_of_the_search": "Of 139 random reactions that were searched again, with 2.5 times the effort and other random starts, 0 of 263 species and 2 of 32 saddles came out over 4 kJ/mol lower. The largest fall in a barrier was 41 kJ/mol (13%). The reaction enthalpies moved by a mean of 0.1 kJ/mol (0.04%). That leaves out 1 whose repeat hadn't ended.", "products_less_reactants": {"enthalpy_at_298_K_kJ_per_mol": {"ωB97M-V": -182.5, "PBE0-D3(BJ)": -176.9, "r²SCAN-D4": -184.7, "ωB97M(2)": -186.9, "CCSD(T)": -182.6}, "agreement": "The 5 values agree on its sign. They span 10 kJ/mol, or 5% of ωB97M-V's.", "its_parts_kJ_per_mol": {"ωB97M-V electronic energy": -186.4, "spin–orbit shift": 0.0, "PBE0-D3(BJ) zero-point energy": 7.3, "heating to 298 K": -3.4}, "PBE0-D3(BJ)_entropy_at_298_K_J_per_mol_K": -3, "ωB97M-V_Gibbs_energy_at_1_bar_kJ_per_mol": {"298 K": -182, "500 K": -182, "700 K": -183}, "D3(BJ)_dispersion's_part_of_PBE0's_value_kJ_per_mol": 8.9}, "barrier": {"path": "One step, in the reactant's spin, in which one molecule of the co-reactant binds to the centre, and passes a hydrogen to the leaving ligand's donor atom. No other mechanism was searched, and one may be faster. Any complex of the two reactants isn't calculated here. Where a Lewis acid meets a base such as NH3 or H2O, the barrier from their complex can be higher by 100 kJ/mol or more.", "search": "It's the lowest found in 40 tries with the learned potential OrbMol-v2, refined in PBE0-D3(BJ). Only the potential's own saddle, which lies close by, was followed downhill to both sides.", "check_against_measurements": "This kind of step is unchecked, as the check had no such case. A check on 9 measured activation energies (of β-hydride elimination from alkyls of B, Al and Ga, and of the decay of SiH4, Si2H6 and GeH4) missed its marks, as only 5 gave a saddle in PBE0. With ωB97M-V added for such saddles, 9 of the same cases give one, and ωB97M-V is off by a mean of 10 kJ/mol (6.3%), and most on Si2H6, whose saddle lies under its products. Its changes between like molecules are 83% off, and too few are clear for a verdict.", "from_the_separate_reactants_to_the_saddle_without_tunnelling": {"enthalpy_at_298_K_kJ_per_mol": {"ωB97M-V": 9.7, "PBE0-D3(BJ)": 3.6, "r²SCAN-D4": -4.4, "ωB97M(2)": 4.7, "CCSD(T)": 4.8}, "agreement": "The 5 values disagree on its sign. They span 14 kJ/mol, or 146% of ωB97M-V's.", "its_parts_kJ_per_mol": {"ωB97M-V electronic energy": 12.5, "spin–orbit shift": 0.0, "PBE0-D3(BJ) zero-point energy": 5.1, "heating to 298 K": -7.8}, "PBE0-D3(BJ)_entropy_at_298_K_J_per_mol_K": -184, "ωB97M-V_Gibbs_energy_at_1_bar_kJ_per_mol": {"298 K": 65, "500 K": 100, "700 K": 136}, "D3(BJ)_dispersion's_part_of_PBE0's_value_kJ_per_mol": -9.5}, "saddle_in_PBE0-D3(BJ)": {"imaginary_wavenumber_cm⁻¹": 777, "breaking": [{"bond": "O–H", "length_Å": 1.116, "order": 0.51}, {"bond": "Ti–C", "length_Å": 2.302, "order": 0.46}], "forming": [{"bond": "C–H", "length_Å": 1.526, "order": 0.3}, {"bond": "Ti–O", "length_Å": 2.098, "order": 0.4}], "moving_hydrogen's_intrinsic_charge_e": 0.32, "centre's_intrinsic_charge_e": 1.42, "atoms_Å": "Ti 0.000 0.000 0.000; C -1.016 2.850 0.764; C -1.440 1.431 0.436; H -0.362 2.878 1.639; H -0.465 3.306 -0.063; H -1.866 3.507 0.977; H -2.129 1.412 -0.420; H -1.978 0.973 1.278; C -0.064 0.168 3.108; C 0.859 0.218 1.902; H 0.488 0.090 4.052; H -0.689 1.061 3.174; H -0.739 -0.692 3.068; H 1.556 -0.634 1.921; H 1.477 1.126 1.915; C 0.939 0.717 -3.378; C 0.138 0.945 -2.094; H 1.143 -0.344 -3.539; H 0.412 1.089 -4.261; H 1.907 1.225 -3.345; H -0.080 2.007 -1.961; H -0.839 0.449 -2.209; C -0.513 -2.615 -1.360; C -0.927 -1.839 -0.116; H -0.929 -3.628 -1.375; H -0.851 -2.122 -2.275; H 0.573 -2.717 -1.432; H -0.633 -2.366 0.801; H -2.013 -1.692 -0.069; O 1.993 -0.146 -0.638; H 1.370 0.468 -1.331; H 2.644 0.370 -0.158"}}, "rates": {"method": "Transition-state theory for this one path, with no tunnelling or recrossing, for a free precursor molecule in 100 Pa of the co-reactant. It's capped where the step or its reverse would outrun the collisions of hard spheres 5 Å across. Where the two bind by over about 90 kJ/mol, most of the precursor can be held as their complex, and reacts more slowly than this. It's the forward rate alone, in the high-pressure limit, so a small molecule at a reactor's pressure can be far slower, and a surface far faster. The rates aren't checked against measurements, and an error of 10 kJ/mol changes one 8-fold at 300 °C. The methods share their entropies, whose error can be tenfold too, and isn't in the spread.", "200 °C": {"log10_of_the_rate_per_s": {"ωB97M-V": -0.6, "PBE0-D3(BJ)": 0.1, "r²SCAN-D4": 1.0, "ωB97M(2)": 0.0, "CCSD(T)": 0.0}, "spread_across_methods_in_powers_of_ten": 1.6, "in_ωB97M-V": {"set_by": "the saddle", "ΔH_kJ_per_mol": 9, "log10_of_the_prefactor_of_exp(−ΔH/RT)_per_s": 0.4}}, "300 °C": {"log10_of_the_rate_per_s": {"ωB97M-V": -0.3, "PBE0-D3(BJ)": 0.3, "r²SCAN-D4": 1.0, "ωB97M(2)": 0.2, "CCSD(T)": 0.2}, "spread_across_methods_in_powers_of_ten": 1.3, "in_ωB97M-V": {"set_by": "the saddle", "ΔH_kJ_per_mol": 9, "log10_of_the_prefactor_of_exp(−ΔH/RT)_per_s": 0.6}}, "400 °C": {"log10_of_the_rate_per_s": {"ωB97M-V": 0.0, "PBE0-D3(BJ)": 0.5, "r²SCAN-D4": 1.1, "ωB97M(2)": 0.4, "CCSD(T)": 0.4}, "spread_across_methods_in_powers_of_ten": 1.1, "in_ωB97M-V": {"set_by": "the saddle", "ΔH_kJ_per_mol": 10, "log10_of_the_prefactor_of_exp(−ΔH/RT)_per_s": 0.7}}}, "species": [{"species": "TiEt4", "name": "tetraethyltitanium", "formula": "C8H20Ti", "spin": "singlet", "starts_relaxed": {"by the learned potential": 44, "by DFT, until clearly higher": 3}, "in_PBE0-D3(BJ)": {"bonds_to_the_centre": [{"ligand": "Et", "count": 4, "distances_Å": {"Ti–C": 2.074}, "bond_order": 0.85, "relaxed_force_constant_N_per_m": 188, "ligand's_intrinsic_charge_e": -0.35}], "angles_degrees": {"C–Ti–C": [108, 109, 110, 111]}, "centre's_charge_e": {"intrinsic": 1.41, "Bader": 1.92}, "dipole_moment_D": 0.06, "highest_filled_level_eV": -6.84, "orbital_gap_eV": 5.69, "zero_point_energy_kJ_per_mol": 663.8, "entropy_at_298_K_J_per_mol_K": 551, "strongest_harmonic_infrared_bands_[cm⁻¹,km/mol]": [[528, 105], [546, 100], [3021, 166], [3077, 104], [3100, 116]], "atoms_Å": "Ti 0.000 0.000 0.000; C -2.695 0.657 1.083; C -1.793 1.038 -0.086; H -2.999 -0.392 1.031; H -2.194 0.798 2.046; H -3.613 1.253 1.118; H -1.538 2.105 -0.060; H -2.282 0.848 -1.049; C 0.884 2.092 2.019; C 1.055 0.619 1.672; H 1.508 2.400 2.864; H 1.153 2.738 1.178; H -0.150 2.327 2.284; H 0.756 -0.029 2.507; H 2.107 0.383 1.454; C 1.745 1.785 -1.702; C 1.115 0.398 -1.700; H 2.475 1.896 -0.896; H 2.267 2.009 -2.638; H 0.996 2.570 -1.566; H 0.414 0.280 -2.539; H 1.871 -0.389 -1.809; C -1.246 -2.466 -1.129; C -0.425 -2.028 0.079; H -1.478 -3.535 -1.115; H -2.202 -1.936 -1.182; H -0.719 -2.270 -2.067; H 0.526 -2.573 0.134; H -0.959 -2.224 1.018"}}, {"species": "H2O", "name": "water", "formula": "H2O", "smiles": "O", "spin": "singlet"}, {"species": "TiEt3(OH)", "name": "triethyl(hydroxo)titanium", "formula": "C6H16OTi", "spin": "singlet", "starts_relaxed": {"by the learned potential": 32, "by DFT, until clearly higher": 3}, "in_PBE0-D3(BJ)": {"bonds_to_the_centre": [{"ligand": "Et", "count": 3, "distances_Å": {"Ti–C": 2.071}, "bond_order": 0.85, "relaxed_force_constant_N_per_m": 188, "ligand's_intrinsic_charge_e": -0.35}, {"ligand": "OH", "count": 1, "distances_Å": {"Ti–O": 1.79}, "bond_order": 1.03, "relaxed_force_constant_N_per_m": 316, "ligand's_intrinsic_charge_e": -0.39}], "angles_degrees": {"C–Ti–C": [108, 109], "C–Ti–O": [110, 112]}, "centre's_charge_e": {"intrinsic": 1.44, "Bader": 2.02}, "dipole_moment_D": 1.04, "highest_filled_level_eV": -6.86, "orbital_gap_eV": 5.73, "zero_point_energy_kJ_per_mol": 531.6, "entropy_at_298_K_J_per_mol_K": 509, "strongest_harmonic_infrared_bands_[cm⁻¹,km/mol]": [[261, 143], [564, 104], [765, 192], [3023, 123], [3984, 224]], "atoms_Å": "Ti 0.000 0.000 0.000; C 1.507 0.948 2.439; C 0.148 1.076 1.764; H 1.776 -0.097 2.618; H 2.297 1.380 1.820; H 1.541 1.453 3.410; H -0.099 2.123 1.557; H -0.655 0.675 2.400; C -3.003 -0.311 0.052; C -1.896 0.325 -0.781; H -2.927 -1.401 0.058; H -2.972 0.019 1.095; H -4.001 -0.064 -0.324; H -2.013 1.416 -0.824; H -1.921 -0.035 -1.816; C -0.362 -2.428 1.790; C 0.208 -2.017 0.438; H -0.328 -3.512 1.943; H -1.408 -2.128 1.903; H 0.192 -1.973 2.614; H 1.264 -2.294 0.343; H -0.323 -2.522 -0.383; O 1.287 0.523 -1.129; H 1.467 0.982 -1.944"}}, {"species": "C2H6", "name": "ethane", "formula": "C2H6", "smiles": "CC", "spin": "singlet"}], "run_times": ["search over shapes, conformers and spins, with the learned potential OrbMol-v2, 4 runs (3 to 29 atoms): 12 to 400 s each on 4 vCPUs (AMD EPYC, Intel Xeon).", "PBE0-D3(BJ) relaxations and vibrations, in the DFT code (29 atoms): 149 s on 16 vCPUs (AMD EPYC).", "single points in four functionals, with PBE0's charges and bond orders, in the DFT code, 2 runs (29 to 32 atoms): 77 to 290 s each on 16 vCPUs (AMD EPYC).", "PBE0-D3(BJ) relaxations and vibrations, in the DFT code, 2 runs (3 to 8 atoms): 7 to 12 s each on 4 vCPUs (AMD EPYC).", "single points in four functionals, with PBE0's charges and bond orders, in the DFT code, 2 runs (3 to 8 atoms): 13 to 19 s each on 4 vCPUs (AMD EPYC).", "PBE0-D3(BJ) relaxations and vibrations, in the DFT code (24 atoms): 335 s on 8 vCPUs (AMD EPYC).", "single points in four functionals, with PBE0's charges and bond orders, in the DFT code (24 atoms): 211 s on 8 vCPUs (AMD EPYC).", "CCSD(T) in a triple-zeta basis, and MP2 in a quadruple-zeta one, in the DFT code (29 atoms): 39 s on one H100.", "CCSD(T) in a triple-zeta basis, and MP2 in a quadruple-zeta one, in the DFT code, 2 runs (3 to 8 atoms): 3 to 8 s each on 4 vCPUs (AMD EPYC).", "CCSD(T) in a triple-zeta basis, and MP2 in a quadruple-zeta one, in the DFT code (24 atoms): 460 s on 32 vCPUs (AMD EPYC).", "search for the saddle point, with the learned potential OrbMol-v2 (32 atoms): 1,193 s on 4 vCPUs (AMD EPYC).", "PBE0-D3(BJ) saddle search and vibrations, in the DFT code (32 atoms): 214 s on 16 vCPUs (AMD EPYC).", "CCSD(T) in a triple-zeta basis, and MP2 in a quadruple-zeta one, in the DFT code (32 atoms): 59 s on one H200."]}